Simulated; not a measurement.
{"formula": "TbFe2Ge2", "space_group": "I4/mmm", "property": "magnetic ground state among collinear orders", "method": {"name": "r²SCAN", "program": "our DFT code", "known_error": "On metals of V to Ni other than oxides and halides in our tests, it told rightly whether a magnet has a net moment or is an antiferromagnet in 82 of 96, made strong magnets' net moments 14% too large on average, and gave moments to 13 of 22 that have no magnetic order. Its competing phases and elements may have used one too. Put on one zero, their energies agreed within 0.13 meV per atom in nine of ten, but about one magnetic run in fifty ended in another state."}, "notes": ["The moments are spins alone, and a site's is that within a sphere whose radius is about 0.4 of its atom's shortest bond.", "Moments that are too large can reverse the polarisation's sign, as they do in iron.", "Tb is calculated as trivalent, with its 4f electrons held in the core, so their moment and levels are left out. Its PAW file is pslibrary's, regenerated with an added f projector that was set by agreement with VASP.", "In our tests r²SCAN made most magnetic metals' net moments too large, a few by over half. A weak moment can be several times too large, and even a large one may not be real."], "caution": "Some of these results are doubtful; see the notes after them.", "structure": {"cell": {"a": 3.923, "c": 10.87}, "sites": [["Tb", "2a", 0, 0, 0], ["Fe", "4d", 0, 0.5, 0.25], ["Ge", "4e", 0, 0, 0.3855]], "relaxed_in": "r²SCAN", "starting_structure": "a calculated one from the Materials Project"}, "values": {"magnetic_order_without_4f_moments": "ferromagnetic", "kind_of_order_is_decided_in_this_method": true, "net_moment_without_4f_moments_μB_per_formula_unit": 5.28, "magnetisation_without_4f_moments_T": 0.74, "site_moments_without_4f_moments_μB": {"Fe": 2.77, "Ge": -0.05}, "spin_polarisation_at_fermi_level_percent_without_4f_moments": -5, "list_of_orders": [{"order": "parallel spins", "energy_meV_per_magnetic_atom": 0}, {"order": "spins opposed in none of the Fe–Fe pairs at 2.77 Å and half at 5.44 Å", "energy_meV_per_magnetic_atom": 16.5}, {"order": "spins opposed in none of the Fe–Fe pairs at 2.77 Å and all at 5.44 Å", "energy_meV_per_magnetic_atom": 32}, {"order": "spins opposed in 1/4 of the Fe–Fe pairs at 2.77 Å and none at 5.44 Å", "energy_meV_per_magnetic_atom": 120}, {"order": "spins opposed in all of the Fe–Fe pairs at 2.77 Å and none at 5.44 Å", "energy_meV_per_magnetic_atom": 226}]}, "measured": ["The measured magnetic order of its Tb atoms is antiferromagnetic, down to 1.8 K, by magnetisation and heat capacity, on a single crystal (Avila et al., arXiv:cond-mat/0305173, 2003). The calculation holds the 4f electrons of Tb in the core, and so leaves out their moments.", "A real order can be non-collinear, or repeat over a longer distance than any of the few arrangements that are calculated."], "ground_state": {"method": "r²SCAN", "program": "our DFT code", "energy_above_hull_meV_per_atom": 0}, "notes_on_the_results": {"notes": ["By their coarse meshes of k-points, the list's energies can be several meV off.", "The polarisation is averaged over about 0.1 eV, and is negative since it favours the minority spin.", "This is the lowest state found from 11 collinear starts. The list's distances and energies, per Fe, are from rougher runs with fewer k-points, on the structure relaxed from parallel spins. With the two compared states relaxed and with the full k-points, the best other state of short period lies 32 meV per Fe higher. An order that turns over less often, as with two layers up and two down, lies closer to parallel spins, at +15.8 meV per Fe with the full k-points, but isn't counted as the best other state. The list leaves out further states, from +151 up."]}}